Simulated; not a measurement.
{"formula": "PdGaF6", "space_group": "P-1", "property": "effective masses", "method": {"name": "r²SCAN without spin–orbit coupling or phonons, as the bare bands' conductivity masses, averaged over each edge's carriers at 300 K", "program": "The DFT code and BoltzTraP2 26.3.1"}, "notes": ["A carrier's mass is the harmonic mean over directions.", "The distance to the next band is the least at one k-point, among the states within 0.1 eV of the edge.", "The moments are held in their order, which a real crystal may have lost at 300 K. Another order, even of nearly the same energy, can halve or double a heavy mass.", "Values are capped at 50 mₑ. A heavier mass is only rough, and the interpolation's noise can make it far too light.", "The remaining notes are on the crystal's structure and ground state.", "r²SCAN can choose the wrong magnetic order, or give one to a crystal that really has none."], "caution": "Some of these results are doubtful; see the notes after them.", "structure": {"cell": {"a": 4.908, "b": 4.927, "c": 5.304, "alpha": 62.81, "beta": 89.69, "gamma": 61.44}, "sites": [["Pd", "1a", 0, 0, 0], ["Ga", "1f", 0.5, 0, 0.5], ["F", "2i", 0.1132, 0.1437, 0.2526], ["F", "2i", 0.2507, 0.1523, 0.7433], ["F", "2i", 0.4198, 0.4571, 0.2697]], "relaxed_in": "r²SCAN", "starting_structure": "a calculated one from the Alexandria database"}, "values": {"electron_mass_mₑ": 31, "electron_masses_by_direction_mₑ": {"at 3° from c": 18, "at 17° from [110]": 31, "at 20° from the normal to the bc plane": "over 50"}, "electron_density_of_states_mass_mₑ": 20, "effective_density_of_conduction_states_at_300_K_per_cm3": 2.3e+21, "distance_to_the_next_conduction_band_of_its_spin_eV": 0.38, "hole_mass_mₑ": 5.4, "hole_masses_by_direction_mₑ": {"at 16° from [1−11]": 2.7, "at 17° from b": 7.3, "at 5° from [10−1]": 18}, "hole_density_of_states_mass_mₑ": 5.2, "effective_density_of_valence_states_at_300_K_per_cm3": 3e+20, "distance_to_the_next_valence_band_of_its_spin_eV": 0.85}, "ground_state": {"method": "r²SCAN", "program": "dft", "energy_above_hull_meV_per_atom": 53, "magnetic_order": "antiferromagnetic"}, "notes_on_the_results": {"notes": ["Electrons: 17.7 mₑ at 3° from c, 30.6 at 17° from [110] and 130 at 20° from the normal to the bc plane, with a harmonic mean of 31.0. Their density-of-states mass, with all bands and valleys, is 20.0 mₑ. At the edge's own wavevector, the next band of its spin lies 0.57 eV higher. Among the states within 0.1 eV of the edge, that vertical distance falls to about 0.38 eV.", "The gap of these bands, 1.05 eV, is well under HSE06's, 2.75, so their edges may be other states than the real ones, or have other shapes.", "The magnetic cell is twice as large as the crystal's primitive cell. That folds the bands, so the next band can be the same one, brought from another wavevector.", "The remaining notes are on the crystal's structure and ground state.", "Without a U, the gap in r²SCAN of a compound with moments on an open d shell can be several times too narrow."], "on_the_method": {"known_error": "We have no test on magnets or on bands as narrow as its electrons' and holes', whose masses depend strongly on the functional, and whose real carriers often hop as small polarons."}}, "run_times": {"this_property": ["r²SCAN single point with band energies, 5 runs (16 atoms, 224 k-points, spin-polarised): from 14 s (bands at 1 k-point) to 46 s (bands at 320 k-points) on 16 vCPUs (AMD EPYC), summing to 2.4 min.", "BoltzTraP2, band interpolation and Boltzmann transport (16 atoms, 6 bands, 393 irreducible k-points): 5 s on 4 vCPUs (AMD EPYC).", "Together these used 39 vCPU-minutes."]}}